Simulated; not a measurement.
{"formula": "AgMnPdO4", "space_group": "Imma", "property": "electronic permittivity and Born charges", "method": {"name": "HSE06 perturbation theory, with the ions held, on the structure from r²SCAN+U (U = 1.7 eV on Mn), in its magnetic order", "program": "dft", "known_error": "In our tests of HSE06 on 15 magnetic insulators, beside four in which it gave no value or didn't finish, the electronic permittivity was typically 6% from the measured one, and no crystal's mean error was much over 10%, except in two compounds of Eu, whose values were 20 and 51% too high."}, "notes": ["The indices and the reflectance, at normal incidence, hold well below the gap and above the vibrations, and the polarisability is by Clausius and Mossotti's relation. A single permittivity is a mean over directions, and the single index and the reflectance follow from the mean electronic permittivity. The principal indices are listed lowest first, and the birefringence is their spread.", "Tensors have x along a and y in the plane of a and b, and a Born tensor is that of the atom at its site's listed position, with a row for each direction of the field. An element's sites are numbered in the structure's order.", "The structure's stability wasn't tested in HSE06.", "The remaining notes are on the crystal's structure and ground state.", "In our tests on oxides, the gap in r²SCAN with a U missed measured ones by 0.5 eV on average, and was about as often too wide as too narrow.", "r²SCAN+U can choose the wrong magnetic order, or give one to a crystal that really has none."], "caution": "Some of these results are doubtful; see the notes after them.", "structure": {"cell": {"a": 5.892, "b": 6.247, "c": 9.224}, "sites": [["Ag", "4e", 0, 0.25, 0.6482], ["Mn", "4c", 0.25, 0.25, 0.25], ["Pd", "4a", 0, 0, 0], ["O", "8h", 0, 0.0461, 0.219], ["O", "8i", 0.2189, 0.25, 0.0096]], "relaxed_in": "r²SCAN+U (U = 1.7 eV on Mn)", "starting_structure": "a calculated one from the Alexandria database"}, "values": {"electronic_permittivity": 7.5, "refractive_index": 2.74, "principal_refractive_indices": [2.566, 2.654, 2.976], "birefringence": 0.41, "reflectance_below_the_gap": 0.216, "electronic_polarisability_Å3_per_formula_unit": 13.9, "electronic_permittivity_tensor": [[7.04, 0, 0], [0, 8.86, 0], [0, 0, 6.58]], "born_charges_e": [{"site": "Ag", "mean": 1.13, "tensor": [[1.24, 0, 0], [0, 1.03, 0], [0, 0, 1.12]]}, {"site": "Mn", "mean": 3.44, "tensor": [[4.66, 0, 1.94], [0, 2.54, 0], [2.52, 0, 3.13]]}, {"site": "Pd", "mean": 3.26, "tensor": [[1.08, 0, 0], [0, 6.04, 1.85], [0, 0.94, 2.65]]}, {"site": "O1", "mean": -1.93, "tensor": [[-2.01, 0, 0], [0, -1.42, -0.65], [0, -0.95, -2.37]]}, {"site": "O2", "mean": -1.98, "tensor": [[-1.49, 0, -0.44], [0, -3.39, 0], [-0.2, 0, -1.08]]}]}, "ground_state": {"method": "r²SCAN+U", "program": "dft", "energy_above_hull_meV_per_atom": 63, "magnetic_order": "antiferromagnetic"}, "notes_on_the_results": {"notes": ["Where the gap without exact exchange is narrow or closed, as it is here, HSE06's electronic permittivity can be far off."]}, "run_times": {"this_property": ["HSE06 single point (14 atoms, 48 k-points, spin-polarised): 3.8 min on 16 vCPUs (Intel Xeon).", "HSE06 DFPT permittivity and Born charges with their ground state (14 atoms, 48 k-points, further k-points of its own for the field's response, spin-polarised): 10 min on 32 vCPUs (Intel Xeon).", "Together these used 6.4 vCPU-hours."]}}